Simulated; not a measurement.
{"formula": "PbF2", "space_group": "Fm-3m", "property": "the optical frequencies, with the atoms that move in each", "method": {"name": "lattice dynamics at Γ, starting from the crystal as relaxed in OFR2", "program": "VASP 6.6.1", "run_in": "OFR2", "as_run": ["VASP calculated the vibrations at Γ from displacements in OFR2, for the relaxed crystal."], "in_general": "The harmonic frequencies at the zone centre of the primitive cell are calculated in the ground state's own method and magnetic order, for a metal or an insulator. They leave out the longitudinal shift, anharmonicity and the rest of the zone, so they can't show that a crystal is stable. Against 15 or more crystals' measurements, r²SCAN's and HSE06's highest frequency was typically 2 or 3% off, more if soft. Our DFT code gives the force constants, or VASP the forces on displaced atoms, from which our own scripts take them. The scripts impose the crystal's symmetry and the acoustic sum rule, and find the modes."}, "notes": ["VASP calculated the vibrations at Γ from displacements in OFR2, for the relaxed crystal."], "values": {"lowest_optical_vibration_at_Γ_in_cm⁻¹": 110, "highest_vibration_at_Γ_without_the_longitudinal_shift_in_cm⁻¹": 251}, "structure": {"cell": {"a": 5.887}, "sites": [["Pb", "4a", 0, 0, 0], ["F", "8c", 0.25, 0.25, 0.25]], "relaxed_in": "OFR2", "starting_structure": "a measured one from the Crystallography Open Database"}, "notes_on_the_results": {"notes": ["Optical vibrations at Γ in cm⁻¹, each with the element that has the largest share of its kinetic energy: 110 (×3, 85% F), 251 (×3, 100% F). In a polar crystal these are the transverse frequencies.", "Each element's frequency in cm⁻¹, if one of its atoms moved in every primitive cell, all in step, with the other atoms held, as a root mean square over sites and directions: Pb 43 and F 192. The root mean square of all the frequencies at Γ, with the three acoustic ones as zero, is 158 cm⁻¹."]}, "run_times": {"this_calculation": ["VASP, OFR2 forces in one displaced cell for Γ phonons, 2 runs (3 atoms, 6×6×6 k-mesh): 22 to 25 s each on 16 vCPUs."]}}